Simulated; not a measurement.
{"material": "amorphous Si₆₈Mg₃₂ oxynitride with 40% N", "family": "silicate glasses and oxynitrides", "design": {"base": "Si", "second": "Mg", "second_percent": 32, "third": null, "third_percent": 0, "fourth": null, "fourth_percent": 0, "nitrogen": 40}, "nominal_atomic_percent": {"Mg": 13.33, "N": 23.33, "O": 35.0, "Si": 28.33}, "method": "The learned potential PET-MAD-S 1.6 cooled 6 melts of about 101 atoms (starting temperature 3700 to 4200 K) at 82 to 92 K/ps, with its pressure corrected to DFT's, to 45% of their starting temperature, and then to 300 K in a few ps. r²SCAN+rVV10 then relaxed each glass's atoms and volume at 0 K. Springs kept the hot anions from pairing. So fast a quench leaves more disorder than a real glass has, and the composition may really crystallise or unmix. VASP then calculated the cells in r²SCAN+rVV10 at one k-point, without spin. A learned potential proposes how the ions follow a strain or a field, and directions in which it slides are pinned. That can leave one cell's modulus a fifth too high. The moduli are Voigt's averages, an upper bound. Neighbours are counted within 1.32 times the cation's usual distance to its three nearest anions, and their means are over the cations. The mean bond length averages each kind of bond's median. The formation energy is from the elements' crystals and molecules, with no correction. The electrons' responses are plain r²SCAN's. The spectrum is of independent electrons on a finer mesh, with the empty bands raised by HSE06's shift. Tauc's line is fitted where α is 30,000 to 200,000 per cm, and no gap is given where it ends well below the cells' lowest transitions. The index is at 633 nm, from ε∞ in a finite field, with that spectrum's dispersion.", "check_against_measurements": {"summary": "Against measurements on dense films and bulk glasses of oxides and oxynitrides, this method's mean error, and its root-mean-square error in a change, were: density 1% low and 5% (45 cases); Young's modulus 18% low and 21% (29 cases); index 1% high and 3% (34 cases); dielectric constant κ 3% low and 37% (76 cases); Tauc gap 13% low and 23% (31 cases, and 1 with no value). Over amorphous materials of all sorts, they were 1% high and 2% for 50 bond lengths, and 1% high and 13% for 53 coordination numbers. No formation energy or thermal conductivity was compared.", "properties": {"density": {"bar": "met", "least_change_taken_as_resolved": "12%"}, "Young's modulus": {"bar": "missed, with an error in a change of 21% (23% among films), against a bar of 11% and 64% for predicting no change", "least_change_taken_as_resolved": "26%"}, "refractive index": {"bar": "missed, with an error in a change of 4.1% among films, against a bar of 3.5% and 19% for predicting no change", "least_change_taken_as_resolved": "7%"}, "dielectric constant κ": {"bar": "missed, with an error in a change of 37% (45% among films), against a bar of 15% and 90% for predicting no change", "least_change_taken_as_resolved": "45%"}, "Tauc gap": {"bar": "missed, with an error in a change of 23%, against a bar of 9% and 39% for predicting no change", "least_change_taken_as_resolved": "26%"}, "mean bond length": {"bar": "missed, with an error in a change of 2.7% among films, against a bar of 2% and 22% for predicting no change", "least_change_taken_as_resolved": "4%"}, "mean coordination number": {"bar": "missed, with an error in a change of 13% (15% among films), against a bar of 10% and 69% for predicting no change", "least_change_taken_as_resolved": "17%"}}}, "density_g_per_cm3": {"mean": 2.801, "standard_error": 0.042, "cells": 6}, "youngs_modulus_gpa": {"mean": 140.372, "standard_error": 7.37, "cells": 6}, "refractive_index": {"mean": 1.748, "standard_error": 0.015, "cells": 4}, "static_dielectric_constant": {"mean": 7.927, "standard_error": 0.183, "cells": 4}, "tauc_gap_ev": {"mean": 4.948, "standard_error": 0.072, "cells": 4}, "mean_coordination": {"mean": 4.209, "standard_error": 0.017, "cells": 6}, "mean_bond_length_angstrom": {"mean": 1.825, "standard_error": 0.004, "cells": 6}, "formation_energy_ev_per_atom": {"mean": -2.173, "standard_error": 0.013, "cells": 6}, "neighbours": {"Mg": {"N": {"number": 1.802, "median_distance_angstrom": 2.155}, "O": {"number": 2.827, "median_distance_angstrom": 2.048}}, "N": {"Mg": {"number": 1.028, "median_distance_angstrom": 2.155}, "Si": {"number": 2.394, "median_distance_angstrom": 1.718}}, "O": {"Mg": {"number": 1.08, "median_distance_angstrom": 2.048}, "Si": {"number": 1.651, "median_distance_angstrom": 1.645}}, "Si": {"N": {"number": 1.977, "median_distance_angstrom": 1.718}, "O": {"number": 2.035, "median_distance_angstrom": 1.645}}}, "spectrum": {"note": "Near and below the gap it includes the defect states that so fast a quench leaves.", "photon_energy_ev": [3.9, 4.4, 4.9, 5.4, 5.9, 6.4, 6.9, 7.4, 7.9], "epsilon_2": [0.0, 0.011, 0.041, 0.11, 0.229, 0.447, 0.681, 1.025, 1.508]}, "notes_on_the_results": {"remarks": ["HSE06's highest filled and lowest empty levels at Γ, which may be a defect's, lie 4.07, 4.41, 4.21, 4.23 eV apart in the cells. It puts the six levels on each side of the gap 0.94 eV further apart, on average, than r²SCAN does.", "Tauc's line is fitted to the cells' mean r²SCAN spectrum of independent electrons, raised by that much, where α is 30,000 to 200,000 cm⁻¹. α first reaches 10,000 cm⁻¹ at 5.20 eV and 100,000 cm⁻¹ at 6.70 eV.", "The cells' own indices are 1.761, 1.711, 1.738, 1.781, and those cells' mean density is 2.795 g/cm³."]}, "run_times": ["melt and quench on the learned potential PET-MAD-S 1.6, 6 runs (96 to 103 atoms): 3,435 to 3,932 s each on 4 vCPUs (Intel Xeon).", "r²SCAN+rVV10 relaxation in VASP, 6 runs (96 to 103 atoms): 126 to 499 s each on 16 vCPUs (AMD EPYC, Intel Xeon).", "r²SCAN response to a field in VASP, 4 runs (101 to 103 atoms): 539 to 1,012 s each on 16 vCPUs (AMD EPYC, Intel Xeon).", "r²SCAN+rVV10 force constants in VASP, 4 runs (101 to 103 atoms): 379 to 668 s each on 16 vCPUs (AMD EPYC, Intel Xeon).", "r²SCAN+rVV10 elastic constants in VASP, 6 runs (96 to 103 atoms): 522 to 880 s each on 16 vCPUs (AMD EPYC, Intel Xeon).", "HSE06 levels in VASP, 4 runs (101 to 103 atoms): 118 to 176 s each on 16 vCPUs (AMD EPYC, Intel Xeon).", "r²SCAN optical spectrum in VASP, 4 runs (101 to 103 atoms): 291 to 701 s each on 16 vCPUs (AMD EPYC, Intel Xeon)."]}